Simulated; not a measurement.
{"formula": "Sr5V2N6", "space_group": "C2/c", "property": "effective masses", "method": {"name": "r²SCAN without spin–orbit coupling or phonons, as the bare bands' conductivity masses, averaged over each edge's carriers at 300 K", "program": "The DFT code and BoltzTraP2 26.3.1"}, "notes": ["A carrier's mass is the harmonic mean over directions.", "The distance to the next band is the least at one k-point, among the states within 0.1 eV of the edge.", "Coordinates of k are in the reciprocal axes of the conventional cell."], "caution": "Some of these results are doubtful; see the notes after them.", "structure": {"cell": {"a": 10.336, "b": 6.545, "c": 13.633, "beta": 101.55}, "sites": [["Sr", "4e", 0, 0.1175, 0.25], ["Sr", "8f", 0.069, 0.2404, 0.9977], ["Sr", "8f", 0.1575, 0.4137, 0.7172], ["V", "8f", 0.2245, 0.3632, 0.4263], ["N", "8f", 0.0605, 0.4476, 0.3719], ["N", "8f", 0.1504, 0.0498, 0.642], ["N", "8f", 0.2267, 0.0647, 0.4346]], "relaxed_in": "r²SCAN", "starting_structure": "a calculated one from the Alexandria database"}, "values": {"electron_mass_mₑ": 1.7, "electron_masses_by_direction_mₑ": {"at 9° from [10−1]": 0.96, "along b": 2.5, "at 23° from the normal to the bc plane": 3.2}, "electron_density_of_states_mass_mₑ": 2.6, "effective_density_of_conduction_states_at_300_K_per_cm3": 1.1e+20, "conduction_bottom_at": "near k = (0, 0.17, 0)", "distance_to_the_next_conduction_band_eV": 0.12, "hole_mass_mₑ": 2.9, "hole_masses_by_direction_mₑ": {"along b": 1.9, "at 4° from the normal to the ab plane": 3.2, "at 4° from a": 5.5}, "hole_density_of_states_mass_mₑ": 3.8, "effective_density_of_valence_states_at_300_K_per_cm3": 1.9e+20, "valence_top_at": "near k = (0.58, 0, 0.27)", "distance_to_the_next_valence_band_eV": 0.0}, "ground_state": {"method": "r²SCAN", "program": "dft", "energy_above_hull_meV_per_atom": 66, "magnetic_order": "none"}, "notes_on_the_results": {"notes": ["The gap of these bands, 0.48 eV, is well under HSE06's with spin–orbit coupling, 1.20, so their edges may be other states than the real ones, or have other shapes.", "The remaining notes are on the crystal's structure and ground state.", "In r²SCAN, a gap as narrow as this crystal's is often half the real one, or less."], "on_the_method": {"known_error": "These bands' gap is far from HSE06's, which our tests don't cover, and a light band's mass can then be off by a factor of two or more."}}, "run_times": {"this_property": ["r²SCAN single point with band energies, 7 runs (26 atoms, 50 k-points): from 9 s (bands at 7 k-points) to 41 s (bands at 320 k-points) on 16 vCPUs (AMD EPYC), summing to 2.9 min.", "BoltzTraP2, band interpolation and Boltzmann transport (26 atoms, 5 bands, 540 irreducible k-points): 17 s on 4 vCPUs (AMD EPYC).", "Together these used 47 vCPU-minutes."]}}